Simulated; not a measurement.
{"formula": "Rb2TeI6", "space_group": "P4/mnc", "property": "refractive index and optical absorption", "method": {"name": "r²SCAN+rVV10 by independent particles, moved to HSE06's gap, without excitons, local fields, phonons or spin–orbit coupling", "program": "dft", "known_error": "In our tests on 54 crystals with direct gaps over 1.2 eV, it missed the refractive index measured below the gap by 3% on average, while Abbe numbers were about a quarter too high, and absorption near the edge was often only half the measured."}, "notes": ["The onsets share the error of HSE06's gap. In our tests on 150 semiconductors to which it gave 1 to 4 eV, HSE06 missed the measured gap by 0.3 eV on average, and was up to about 1 eV too narrow in ionic ones.", "The remaining notes are on the crystal's structure and ground state.", "The gap of a halide in r²SCAN+rVV10 is typically 25 to 35% too narrow, by our tests.", "With spin–orbit coupling a gap in r²SCAN+rVV10 is usually too narrow, so it needn't be nearer the real one than the gap without."], "caution": "Some of these results are doubtful; see the notes after them.", "values": {"refractive_index_at_long_wavelengths": 2.53, "electronic_permittivity": 6.38, "refractive_index_at_589_nm": 3.13, "refractive_index_at_589_nm_by_polarisation": {"across c": 3.19, "along c": 3.01}, "birefringence_at_long_wavelengths": 0.069, "birefringence_at_589_nm": 0.18, "abbe_number": null, "onset_of_direct_absorption_at_1_per_μm_eV": 2.32, "onset_above_band_gap_eV": 0.35, "onset_of_direct_absorption_at_10_per_μm_eV": 2.44, "direct_absorption_at_589_nm_per_μm": 0, "efficiency_of_an_ideal_solar_cell_0.5_μm_thick_by_direct_absorption_percent": 13.2}, "structure": {"cell": {"a": 7.939, "c": 12.162}, "sites": [["Rb", "4d", 0, 0.5, 0.25], ["Te", "2a", 0, 0, 0], ["I", "4e", 0, 0, 0.2432], ["I", "8h", 0.2051, 0.3095, 0]], "relaxed_in": "r²SCAN+rVV10", "starting_structure": "a calculated one from the Materials Project"}, "ground_state": {"method": "r²SCAN+rVV10", "program": "dft", "energy_above_hull_meV_per_atom": 0, "magnetic_order": "none"}, "notes_on_the_results": {"notes": ["Every transition is moved up by 0.40 eV, which makes the least direct gap 2.32 eV, as in HSE06. The band gap in HSE06 is 1.97 eV, and without phonons nothing is absorbed between the two.", "The transition across r²SCAN+rVV10's least direct gap, at R, is allowed: its Kane energy 2|p|²/m is 1.30 eV, as a mean over polarisations (1.6 across c and 0.74 along c). Several states lie at each end, and the Kane energy is summed over those at one end.", "Up to 9 eV, the mean ε₂, smoothed by 0.1 eV, has peaks of 13 at 3.0 eV and 6.9 at 7.4 eV.", "The mean index rises by 1.0593 from 656 to 486 nm, for an Abbe number of 2.0, which doesn't count, since the crystal absorbs at or near those wavelengths.", "Sunlight (AM1.5G) offers 15.3 mA/cm² above the band gap of 1.97 eV, of which a film 500 nm thick on a mirror, with no reflection at its front, absorbs 8.6 by direct transitions. With only the radiative loss of a perfect absorber with that gap, a film's efficiency would be 13.2%. With so indirect a gap a real film also absorbs with a phonon's help, as silicon does, and could be far more efficient.", "Spin–orbit coupling, which is left out, narrows the least direct gap by 0.33 eV, and may move the onsets by as much. The absorption at 589 nm could then be much stronger. A solar cell's efficiency could be far from this one.", "The remaining notes are on the crystal's structure and ground state.", "The ground state's band edges weren't searched for again with spin–orbit coupling, so its gap with that may be too wide."]}, "run_times": {"this_property": ["HSE06 single point with band energies (18 atoms, 18 k-points, bands at 5 k-points): 47 s on 32 vCPUs (AMD EPYC).", "r²SCAN+rVV10 single point with independent-particle optics (18 atoms, 36 k-points, 18-point k-mesh for the optics, 263 bands, k·p interpolation between the k-points): 2.1 min on 4 vCPUs (AMD EPYC).", "r²SCAN+rVV10 single point with independent-particle optics (18 atoms, 36 k-points, 1 k-point for the optics, 41 empty bands): 56 s on 4 vCPUs (AMD EPYC).", "Together these used 37 vCPU-minutes."]}}